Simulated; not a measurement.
{"subject": "Diffusion of Ta in place of Al, with one Al vacancy, along the (112)[1-10] symmetric tilt boundary of CuAl2 (θ phase)", "series": ["Vacancies, alone or with a guest, diffusing along the (112)[1-10] symmetric tilt boundary of CuAl2 (θ phase), in which the moving element changes", "Diffusion of Ta in place of Al, with one Al vacancy, along grain boundaries of CuAl2 (θ phase), in which the boundary changes"], "method": "Plane-wave PAW r²SCAN, at a cutoff of 450 eV, with no spin–orbit coupling, zero-point energy, tunnelling or entropy. The periodic cell has 138 sites and one defect, 9.8 Å from its images. Its size is fixed, as are the atoms at its second boundary, 12.1 Å away. The perfect crystal's cell has 96 sites, and meshes that are about as dense. A learned potential proposed the defect's forms and the hops between them, some of several atoms at once, within about 4.5 Å of the boundary. An optimiser of ours then relaxed on r²SCAN's forces the forms that might be lowest, and the forms and saddles of the lowest routes, aiming at 0.03 eV/Å, on 6 k-points and with a Gaussian smearing of 0.25 eV. It passed by those of the host's hops that the potential, corrected by the case's DFT results, put about 0.3 eV or more under their route's top. For some lesser hop it found only a path that stays under the route's top, and no saddle. Hops in which atoms pass from site to site in a ring round the cell, or that take an antisite about half its width from the rest of the defect, were left out. Each relaxed hop was traced from end to end, in steps that move no atom by more than about 1 Å, so a short one may have no points but its ends and its top. No frequencies were calculated. Each energy is a single point on 31 k-points, with a search for lower electronic states, extrapolated from a smearing of 0.15 eV. There the program solves a few k-points and interpolates to the rest, and the search's trials take a coarser mesh. The other methods are such single points on r²SCAN's deciding structures, on 31 k-points, scaled to their own volume of CuAl2: PBEsol (360 eV, lengths × 1.0011) and RPBE (360 eV, lengths × 1.0199). Lengths, charges and moments are r²SCAN's. A route is a chain of hops that carries Ta on without end, at least partly along the named direction, and its migration barrier is its highest point over that defect's lowest form. A guest and its vacancy or extra atom travel together, within about half the cell's width, so routes on which they part are left out. Of the host's atoms only Al was sent from site to site, so forms and routes with antisites weren't sought, though any that turned up count. They could raise or lower the barrier. Each migration barrier counts from the lowest state in its own cell, so where the boundary binds the mover it can have a higher one than the crystal and still carry more.", "known_errors": "In random cases without a gap, a second search, twice as hard and on another potential, changed the easiest direction's value by 0.03 eV on average (2% of the mean value), and by over 0.1 eV in 4 of 32, and the other direction's by 0.02 eV on average (1% of the mean value), and by over 0.1 eV in 3 of 32. In tests, mostly of metals' grain boundaries, a new search in a cell of about twice the area changed the easiest direction's value by 0.15 eV on average (8% of the mean value), and by over 0.1 eV in 7 of 12, and the other direction's by 0.13 eV on average (6% of the mean value), and by over 0.1 eV in 3 of 11. One ordered boundary or interface at 0 K isn't a real one, which is more disordered and has many routes. ", "lab_check": "Too few measurements could be compared to pass or fail our migration barriers in conducting compounds. The mean error of r²SCAN was 1.56 eV for 3 loosely measured activation energies of guests in films of TiN (205% of their size, with all of ours too high). Such measurements disagree widely, and a film may have open gaps between its grains.", "clean_boundary": {"method": "r²SCAN", "crystal": "θ phase", "disorientation_deg": 59.03, "energy_J_m2": 0.232, "excess_volume_A": 0.06, "roomiest_hole_radius_A": 2.33, "roomiest_hole_radius_in_the_bulk_A": 1.85, "repeat_in_coincidence_cells": 2, "found_by": "A search of 14,672 trials on interatomic potentials, ranked by the learned PET-MAD, varied the grains' slide, the boundary's number of atoms and its repeat, at the crystal's composition. r²SCAN relaxed the lowest candidates, and this is the lowest of those that ended soundly, or the simplest that ties with it."}, "doubts": ["At the boundary a lone Al vacancy's lowest form has antisites in r²SCAN. Those weren't sought systematically beside the guest, so the pair may be only metastable, and its values don't compare with that vacancy's.", "Some of these results are doubtful; see the notes after them."], "in_the_perfect_crystal": [{"defect": "Ta in place of Al, with one Al vacancy", "searched": {"PET-MAD": {"starts": 122, "forms": 35, "paths": 73}, "r²SCAN": {"forms": 4, "paths": 2, "further_tops_looked_at": 1}}, "forms": [{"form": "A", "Ta": {"neighbours_A": {"Al": [2.81, 2.81, 2.81, 2.81, 2.92, 2.93, 3.54, 3.55, 3.56, 3.58], "Cu": [3.16, 3.17, 3.17, 3.17, 3.17, 3.17, 3.18, 3.18]}, "next_atom_beyond_those_A": 4.42, "Voronoi_volume_A3": 19.3, "from_the_nearest_Al_site_A": 1.35, "Bader_charge_e": 0.43, "moment_muB": 0.0}, "emptiest_Al_site_before_it_was_emptied": {"neighbours_A": {"Cu": [2.56, 2.56, 2.56, 2.56], "Al": [2.7, 2.85, 2.85, 3.07, 3.07, 3.07, 3.07, 3.19, 3.19, 3.19, 3.19]}, "next_atom_beyond_those_A": 4.24, "Voronoi_volume_A3": 15.6}, "nearest_atom_to_that_site_now_A": 1.36, "Ta_to_that_A": 1.36, "over_the_lowest_form_eV": {"r²SCAN": 0.0}}, {"form": "B", "Ta": {"neighbours_A": {"Cu": [2.63, 2.64, 2.71, 2.72], "Al": [2.71, 2.86, 2.92, 2.93, 3.07, 3.08, 3.12, 3.12, 3.16, 3.16]}, "next_atom_beyond_those_A": 4.19, "Voronoi_volume_A3": 17.0, "from_the_nearest_Al_site_A": 0.11, "Bader_charge_e": 0.23, "moment_muB": 0.0}, "emptiest_Al_site_before_it_was_emptied": {"neighbours_A": {"Cu": [2.56, 2.56, 2.56, 2.56], "Al": [2.7, 2.85, 2.85, 3.07, 3.07, 3.07, 3.07, 3.19, 3.19, 3.19, 3.19]}, "next_atom_beyond_those_A": 4.24, "Voronoi_volume_A3": 15.6}, "nearest_atom_to_that_site_now_A": 2.58, "Ta_to_that_A": 2.77, "over_the_lowest_form_eV": {"r²SCAN": 0.8}}], "main_hops": [{"hop": 1, "between_forms": ["B", "B"], "atoms_that_move_A": [["Ta", 2.7]], "Ta_at_the_top": {"neighbours_A": {"Cu": [2.49, 2.49], "Al": [2.78, 2.78, 2.79, 2.79]}, "next_atom_beyond_those_A": 3.12, "Voronoi_volume_A3": 17.9, "Bader_charge_e": 0.38, "moment_muB": 0.0}, "top_over_its_two_ends_eV": {"r²SCAN": [0.86, 0.86]}, "top_over_the_lowest_form_eV": {"r²SCAN": 1.65}}], "lowest_route_in_any_direction": {"hops_in_a_repeat": 9, "repeat_A": 4.87, "highest_hop": 1, "migration_barrier_eV": {"r²SCAN": 1.65, "PBEsol": 1.47, "RPBE": 1.35}}}], "at_the_boundary": [{"defect": "Ta in place of Al, with one Al vacancy", "searched": {"PET-MAD": {"starts": 732, "forms": 500, "paths": 531}, "r²SCAN": {"forms": 68, "paths": 28, "further_tops_looked_at": 10}}, "forms": [{"form": "A", "Ta": {"height_A": 2.46, "neighbours_A": {"Al": [2.73, 2.81, 2.86, 2.92, 2.93, 2.94, 3.0, 3.01], "Cu": [2.74, 2.75, 2.76, 2.8, 2.87]}, "next_atom_beyond_those_A": 3.54, "Voronoi_volume_A3": 16.2, "from_the_nearest_Al_site_A": 0.51, "moment_muB": 0.0}, "antisites": ["Cu on Al, 2.5 Å from the empty site"], "element_of_the_empty_site": "Cu", "emptiest_Al_site_before_it_was_emptied": {"height_A": 0.22, "neighbours_A": {"Cu": [2.43, 2.46, 2.49], "Al": [2.66, 2.68, 2.82, 2.92, 2.94, 2.96, 2.99, 3.01, 3.06]}, "next_atom_beyond_those_A": 3.76, "Voronoi_volume_A3": 14.9}, "nearest_atom_to_that_site_now_A": 0.35, "Ta_to_that_A": 2.46, "host_atoms_well_off_their_sites": 1, "over_the_lowest_form_eV": {"r²SCAN": 0.0}}, {"form": "B", "Ta": {"height_A": 0.83, "neighbours_A": {"Cu": [2.63, 2.81, 2.84, 2.9, 3.2], "Al": [2.75, 2.76, 2.8, 2.83, 2.85, 2.86, 2.93, 2.98, 3.09, 3.2]}, "next_atom_beyond_those_A": 4.28, "Voronoi_volume_A3": 15.7, "from_the_nearest_Al_site_A": 0.26, "moment_muB": 0.0}, "antisites": ["Cu on Al, 2.5 Å from the empty site"], "atoms_between_sites": ["Al"], "element_of_the_empty_site": "Cu", "emptiest_Al_site_before_it_was_emptied": {"height_A": 0.22, "neighbours_A": {"Cu": [2.43, 2.46, 2.49], "Al": [2.66, 2.68, 2.82, 2.92, 2.94, 2.96, 2.99, 3.01, 3.06]}, "next_atom_beyond_those_A": 3.76, "Voronoi_volume_A3": 14.9}, "nearest_atom_to_that_site_now_A": 0.06, "Ta_to_that_A": 2.88, "host_atoms_well_off_their_sites": 1, "over_the_lowest_form_eV": {"r²SCAN": 0.02}}, {"form": "C", "Ta": {"height_A": 2.4, "neighbours_A": {"Cu": [2.67, 2.68, 2.72, 2.79, 2.93], "Al": [2.76, 2.77, 2.78, 2.94, 2.96, 2.97, 3.06, 3.08, 3.09]}, "next_atom_beyond_those_A": 4.06, "Voronoi_volume_A3": 16.3, "from_the_nearest_Al_site_A": 0.05, "moment_muB": 0.0}, "emptiest_Al_site_before_it_was_emptied": {"height_A": 1.06, "neighbours_A": {"Cu": [2.47, 2.58, 2.59], "Al": [2.76, 2.78, 2.88, 2.92, 3.0, 3.03, 3.06, 3.11, 3.13, 3.15]}, "next_atom_beyond_those_A": 3.18, "Voronoi_volume_A3": 15.9}, "nearest_atom_to_that_site_now_A": 2.49, "Ta_to_that_A": 2.91, "over_the_lowest_form_eV": {"r²SCAN": 0.8}}, {"form": "D", "Ta": {"height_A": 1.04, "neighbours_A": {"Cu": [2.6, 2.72, 2.91, 3.05, 3.28], "Al": [2.75, 2.76, 2.85, 2.86, 2.93, 2.97, 3.02, 3.03, 3.05]}, "next_atom_beyond_those_A": 3.56, "Voronoi_volume_A3": 17.0, "from_the_nearest_Al_site_A": 0.14, "moment_muB": 0.0}, "emptiest_Al_site_before_it_was_emptied": {"height_A": 2.4, "neighbours_A": {"Cu": [2.54, 2.55, 2.59, 2.69, 2.83], "Al": [2.84, 2.84, 2.86, 2.88, 3.04, 3.04, 3.06, 3.11, 3.18, 3.22]}, "next_atom_beyond_those_A": 4.21, "Voronoi_volume_A3": 15.4}, "nearest_atom_to_that_site_now_A": 2.51, "Ta_to_that_A": 2.76, "over_the_lowest_form_eV": {"r²SCAN": 0.88}}, {"form": "E", "Ta": {"height_A": 0.29, "neighbours_A": {"Cu": [2.55, 2.67, 2.94, 3.26], "Al": [2.72, 2.85, 2.88, 2.9, 2.97, 3.0, 3.03]}, "next_atom_beyond_those_A": 3.32, "Voronoi_volume_A3": 18.9, "from_the_nearest_Al_site_A": 0.91, "moment_muB": 0.0}, "emptiest_Al_site_before_it_was_emptied": {"height_A": 1.96, "neighbours_A": {"Cu": [2.49, 2.52, 2.57, 2.6], "Al": [2.7, 2.83, 2.85, 2.86, 3.1]}, "next_atom_beyond_those_A": 3.18, "Voronoi_volume_A3": 15.8}, "nearest_atom_to_that_site_now_A": 2.14, "Ta_to_that_A": 2.14, "over_the_lowest_form_eV": {"r²SCAN": 1.29}}, {"form": "F", "Ta": {"height_A": 0.3, "neighbours_A": {"Cu": [2.55, 2.65, 2.68, 2.82, 3.08], "Al": [2.79, 2.8, 2.82, 2.83, 2.85, 2.86, 2.95]}, "next_atom_beyond_those_A": 3.39, "Voronoi_volume_A3": 16.2, "from_the_nearest_Al_site_A": 0.2, "moment_muB": 0.0}, "emptiest_Al_site_before_it_was_emptied": {"height_A": 2.73, "neighbours_A": {"Cu": [2.51, 2.52, 2.61, 2.63], "Al": [2.76, 2.81, 2.83, 2.86, 3.04, 3.1, 3.1, 3.11, 3.14, 3.15]}, "next_atom_beyond_those_A": 3.67, "Voronoi_volume_A3": 15.6}, "nearest_atom_to_that_site_now_A": 2.48, "Ta_to_that_A": 3.67, "over_the_lowest_form_eV": {"r²SCAN": 1.37}}, {"form": "G", "Ta": {"height_A": 0.19, "neighbours_A": {"Cu": [2.55, 2.67, 2.78, 2.78], "Al": [2.74, 2.75, 2.82, 2.86, 2.88, 2.9]}, "next_atom_beyond_those_A": 3.2, "Voronoi_volume_A3": 17.6, "from_the_nearest_Al_site_A": 0.2, "moment_muB": 0.0}, "emptiest_Al_site_before_it_was_emptied": {"height_A": 1.04, "neighbours_A": {"Cu": [2.47, 2.62, 2.85], "Al": [2.66, 2.86, 2.87, 2.99, 3.03, 3.05, 3.15]}, "next_atom_beyond_those_A": 3.31, "Voronoi_volume_A3": 17.6}, "nearest_atom_to_that_site_now_A": 2.56, "Ta_to_that_A": 2.9, "over_the_lowest_form_eV": {"r²SCAN": 1.78}}], "main_hops": [{"hop": 1, "between_forms": ["one that isn't listed", "one that isn't listed"], "atoms_that_move_A": [["Al", 2.95]], "Al_at_the_top": {"height_A": 3.12, "neighbours_A": {"Cu": [2.42, 3.1, 3.14, 3.15], "Al": [2.58, 2.6, 2.76, 3.05, 3.06, 3.15], "Ta": [2.75]}, "next_atom_beyond_those_A": 3.54, "Voronoi_volume_A3": 18.2, "moment_muB": 0.0}, "top_over_the_lowest_form_eV": {"r²SCAN": 1.86}}, {"hop": 2, "between_forms": ["D", "C"], "atoms_that_move_A": [["Ta", 2.79]], "Ta_at_the_top": {"height_A": 1.86, "neighbours_A": {"Cu": [2.57, 2.59, 2.89, 3.06, 3.14], "Al": [2.71, 2.74, 2.81, 2.94, 3.04, 3.09]}, "next_atom_beyond_those_A": 3.28, "Voronoi_volume_A3": 17.7, "moment_muB": 0.0}, "top_over_its_two_ends_eV": {"r²SCAN": [1.01, 1.09]}, "top_over_the_lowest_form_eV": {"r²SCAN": 1.89}}, {"hop": 3, "between_forms": ["one that isn't listed", "one that isn't listed"], "atoms_that_move_A": [["Al", 2.66], ["Ta", 2.27], ["Cu", 2.17], ["Al", 1.21], ["Cu", 1.17], ["Al", 0.99], ["Al", 0.95]], "Ta_at_the_top": {"height_A": 0.05, "neighbours_A": {"Cu": [2.49, 2.64], "Al": [2.58, 2.67, 2.81, 2.87, 2.9, 2.93, 2.96]}, "next_atom_beyond_those_A": 3.27, "Voronoi_volume_A3": 18.2, "moment_muB": 0.0}, "top_over_the_lowest_form_eV": {"r²SCAN": 1.91}}, {"hop": 4, "between_forms": ["F", "E"], "atoms_that_move_A": [["Al", 2.79], ["Ta", 1.04]], "Ta_at_the_top": {"height_A": 0.17, "neighbours_A": {"Cu": [2.54, 2.68, 2.72, 2.78, 3.15], "Al": [2.76, 2.79, 2.84, 2.86, 2.9, 2.91, 2.96]}, "next_atom_beyond_those_A": 3.67, "Voronoi_volume_A3": 16.9, "moment_muB": 0.0}, "top_over_its_two_ends_eV": {"r²SCAN": [0.56, 0.65]}, "top_over_the_lowest_form_eV": {"r²SCAN": 1.93}}, {"hop": 5, "between_forms": ["one that isn't listed", "G"], "atoms_that_move_A": [["Al", 3.41], ["Al", 1.62], ["Ta", 0.96], ["Cu", 0.89], ["Al", 0.87], ["Cu", 0.86]], "Ta_at_the_top": {"height_A": 0.24, "neighbours_A": {"Cu": [2.54, 2.65, 2.68, 2.72], "Al": [2.79, 2.83, 2.83, 2.84, 2.86, 2.87]}, "next_atom_beyond_those_A": 3.22, "Voronoi_volume_A3": 17.3, "moment_muB": 0.0}, "top_over_the_lowest_form_eV": {"r²SCAN": 1.95}}, {"hop": 6, "between_forms": ["F", "G"], "atoms_that_move_A": [["Al", 2.46]], "Al_at_the_top": {"height_A": 2.19, "neighbours_A": {"Cu": [2.34, 2.43], "Al": [2.65, 2.7, 2.72]}, "next_atom_beyond_those_A": 3.03, "Voronoi_volume_A3": 19.9, "moment_muB": -0.0}, "top_over_its_two_ends_eV": {"r²SCAN": [0.64, 0.23]}, "top_over_the_lowest_form_eV": {"r²SCAN": 2.01}}], "lowest_route_along_[1-10]": {"hops_in_a_repeat": 27, "repeat_A": {"[1-10]": 8.49, "[11-1]": 4.87}, "highest_hop": 6, "migration_barrier_eV": {"r²SCAN": 2.01, "PBEsol": 2.03, "RPBE": 1.79}}, "lowest_route_along_[11-1]": {"hops_in_a_repeat": 12, "repeat_A": {"[1-10]": 0.0, "[11-1]": 9.75}, "highest_hop": 2, "migration_barrier_eV": {"r²SCAN": 1.89, "PBEsol": 1.92, "RPBE": 1.7}}}], "result": {"in the perfect crystal": {"migration_barrier_eV": {"r²SCAN": 1.65, "PBEsol": 1.47, "RPBE": 1.35}}, "along [1-10]": {"migration_barrier_eV": {"r²SCAN": 2.01, "PBEsol": 2.03, "RPBE": 1.79}}, "along [11-1]": {"migration_barrier_eV": {"r²SCAN": 1.89, "PBEsol": 1.92, "RPBE": 1.7}}, "segregation_energy_eV_negative_if_bound": {"r²SCAN": -0.61, "PBEsol": -0.79, "RPBE": -0.7}, "easiest_top_over_the_lowest_state_in_the_perfect_crystal_eV": {"r²SCAN": 1.28, "PBEsol": 1.13, "RPBE": 1.0}, "easiest_direction_less_the_perfect_crystal_eV": {"r²SCAN": 0.24, "PBEsol": 0.45, "RPBE": 0.35}, "agreement": "The methods agree on the sign. In r²SCAN, PBEsol and RPBE the migration barrier is higher along the boundary. They span 0.21 eV, or 47% of the largest.", "with_the_segregation_energy_counted": {"about": "That difference plus the segregation energy is the change in the activation energy of the flux that this defect carries, while it's dilute and in equilibrium with the perfect crystal. A strongly bound one soon fills its sites, and then gains less. Another defect may carry more.", "easiest_direction_less_the_perfect_crystal_eV": {"r²SCAN": -0.37, "PBEsol": -0.34, "RPBE": -0.35}, "agreement": "The methods agree on the sign. In r²SCAN, PBEsol and RPBE that flux has a lower activation energy along the boundary. They span 0.03 eV, or 8% of the largest."}, "log10_rates": {"about": "The common logarithm of (kT/h) exp(−E/kT), per second, with that migration barrier as E. The prefactor is assumed, and entropies and correlation are left out, so it may be off by a few powers of ten. It's for a defect that is already there.", "at_100_C": {"easiest direction": {"r²SCAN": -12.6, "PBEsol": -13.0, "RPBE": -10.1, "spread": 2.9}, "perfect crystal": {"r²SCAN": -9.4, "PBEsol": -7.0, "RPBE": -5.3, "spread": 4.1}}, "at_400_C": {"easiest direction": {"r²SCAN": -1.0, "PBEsol": -1.2, "RPBE": 0.4, "spread": 1.6}, "perfect crystal": {"r²SCAN": 0.8, "PBEsol": 2.1, "RPBE": 3.0, "spread": 2.2}}}}, "structures": {"of": "Ta in place of Al, with one Al vacancy, at the boundary, relaxed in r²SCAN", "cell_A": [[8.4873, 4.8752, 0.0], [0.0, 9.7504, 0.0], [0.0, 0.0, 24.1337]], "boundary_at_z_A": 12.07, "symbols": "Cu Cu Cu Cu Cu Cu Cu Cu Cu Cu Cu Al Al Al Al Al Al Al Al Al Al Al Al Al Al Al Cu Cu Cu Cu Cu Cu Cu Cu Cu Cu Cu Cu Cu Cu Cu Cu Cu Cu Cu Cu Cu Cu Cu Cu Cu Cu Cu Cu Cu Cu Cu Cu Cu Cu Cu Al Al Al Al Al Al Al Al Al Al Al Al Al Al Al Al Al Al Al Al Al Al Al Al Al Al Al Al Al Al Al Al Al Al Al Al Al Al Al Al Al Al Al Al Al Al Al Al Al Al Al Al Al Al Al Al Al Al Al Al Al Al Al Al Al Al Al Al Al Al Al Al Al Al Al Ta", "lowest_form_A": [[2.21, 10.49, 0.03], [5.4, 8.66, 0.21], [7.33, 7.24, 1.54], [7.44, 12.09, 1.56], [3.24, 7.19, 1.64], [3.24, 2.31, 1.65], [5.28, 12.27, 22.18], [5.28, 7.36, 22.19], [1.08, 7.25, 22.24], [1.07, 2.35, 22.29], [2.49, 5.52, 24.07], [5.26, 6.21, 0.24], [5.37, 11.35, 0.3], [1.02, 3.48, 0.87], [1.04, 8.43, 1.06], [6.68, 4.68, 1.79], [3.84, 9.62, 1.83], [6.82, 9.65, 1.85], [3.94, 4.65, 1.85], [4.6, 9.84, 22.17], [7.44, 8.48, 22.81], [7.35, 13.24, 23.09], [3.24, 3.05, 23.46], [3.14, 7.98, 23.46], [8.26, 5.86, 23.91], [8.46, 10.73, 23.94], [7.46, 6.04, 3.75], [7.52, 10.94, 3.81], [3.23, 6.01, 3.82], [3.24, 10.9, 3.83], [7.49, 4.84, 5.87], [7.52, 9.75, 5.9], [3.28, 9.69, 5.88], [3.24, 4.83, 5.92], [7.47, 13.47, 8.04], [7.56, 8.54, 7.97], [3.32, 8.51, 7.97], [3.23, 3.64, 8.02], [3.13, 2.37, 10.12], [3.27, 7.26, 10.07], [7.47, 7.46, 10.17], [7.44, 12.3, 10.22], [5.9, 9.25, 12.01], [8.48, 4.04, 12.06], [3.18, 6.04, 12.31], [1.05, 7.36, 13.65], [0.98, 2.6, 13.63], [5.2, 7.44, 13.66], [5.18, 12.29, 13.72], [0.97, 8.57, 15.84], [0.96, 3.71, 15.86], [5.18, 8.61, 15.83], [5.24, 3.73, 15.87], [0.98, 9.78, 17.93], [0.98, 4.91, 17.92], [5.24, 4.93, 17.95], [5.22, 9.81, 17.95], [0.99, 1.24, 20.02], [0.98, 6.1, 20.01], [5.24, 6.14, 20.04], [5.24, 11.0, 20.06], [1.14, 5.89, 2.41], [1.09, 1.11, 2.42], [5.36, 12.13, 3.08], [5.33, 7.3, 3.09], [8.26, 13.34, 3.79], [8.26, 8.43, 3.8], [2.44, 3.54, 3.84], [2.45, 8.41, 3.84], [5.36, 4.74, 4.47], [5.39, 9.62, 4.46], [1.11, 1.21, 5.21], [1.14, 6.18, 5.29], [6.75, 7.29, 5.89], [6.74, 12.18, 5.92], [4.04, 7.26, 5.89], [4.03, 2.39, 5.9], [1.13, 8.54, 6.72], [1.13, 3.56, 6.55], [5.37, 4.91, 7.31], [5.4, 9.81, 7.3], [8.33, 11.12, 8.02], [8.27, 6.12, 8.01], [2.48, 10.95, 7.92], [2.5, 6.12, 8.0], [5.43, 7.27, 8.59], [5.37, 12.18, 8.66], [1.13, 3.94, 9.4], [6.76, 9.93, 9.86], [6.92, 4.96, 10.23], [4.02, 9.74, 10.01], [4.04, 4.82, 10.08], [1.07, 6.4, 10.92], [1.06, 1.5, 11.27], [5.25, 11.77, 11.36], [5.36, 6.85, 11.32], [-0.02, 4.02, 11.88], [2.75, 8.51, 12.11], [3.09, 3.32, 12.37], [7.38, 11.23, 12.89], [7.37, 6.19, 13.12], [1.59, 9.96, 13.9], [4.7, 4.98, 13.84], [1.66, 5.01, 13.91], [4.34, 9.94, 13.85], [7.28, 8.78, 14.42], [7.36, 13.53, 14.42], [3.09, 2.49, 15.15], [3.11, 7.32, 15.09], [0.19, 1.33, 15.9], [0.17, 6.19, 15.84], [5.97, 11.06, 15.84], [6.01, 6.23, 15.88], [3.08, 9.88, 16.52], [3.11, 5.02, 16.52], [7.35, 13.4, 17.28], [7.32, 8.54, 17.26], [1.74, 7.34, 17.92], [1.76, 2.47, 17.93], [4.45, 7.37, 17.95], [4.47, 12.24, 17.95], [7.36, 6.19, 18.59], [7.35, 11.05, 18.58], [3.11, 9.72, 19.36], [3.12, 4.85, 19.35], [0.18, 3.61, 19.99], [0.2, 8.49, 20.01], [6.02, 3.67, 20.04], [6.0, 8.56, 20.05], [3.12, 7.38, 20.68], [3.12, 2.5, 20.69], [7.37, 5.94, 21.38], [7.38, 10.93, 21.4], [1.72, 4.75, 21.91], [1.76, 9.66, 21.92], [4.54, 4.93, 22.08], [1.2, 9.09, 9.6]], "top_of_the_easiest_route_A": [[2.21, 10.49, 0.03], [5.4, 8.66, 0.21], [7.33, 7.24, 1.54], [7.44, 12.09, 1.56], [3.24, 7.19, 1.64], [3.24, 2.31, 1.65], [5.28, 12.27, 22.18], [5.28, 7.36, 22.19], [1.08, 7.25, 22.24], [1.07, 2.35, 22.29], [2.49, 5.52, 24.07], [5.26, 6.21, 0.24], [5.37, 11.35, 0.3], [1.02, 3.48, 0.87], [1.04, 8.43, 1.06], [6.68, 4.68, 1.79], [3.84, 9.62, 1.83], [6.82, 9.65, 1.85], [3.94, 4.65, 1.85], [4.6, 9.84, 22.17], [7.44, 8.48, 22.81], [7.35, 13.24, 23.09], [3.24, 3.05, 23.46], [3.14, 7.98, 23.46], [8.26, 5.86, 23.91], [8.46, 10.73, 23.94], [7.46, 6.04, 3.74], [7.51, 10.93, 3.79], [3.25, 6.0, 3.82], [3.24, 10.89, 3.84], [7.5, 4.85, 5.83], [7.5, 9.72, 5.86], [3.26, 9.69, 5.93], [3.26, 4.81, 5.93], [7.53, 13.41, 7.9], [7.54, 8.53, 7.94], [3.28, 8.49, 8.02], [3.27, 3.62, 8.03], [3.32, 2.36, 10.15], [3.26, 7.25, 10.15], [7.52, 7.37, 10.13], [7.48, 12.3, 10.09], [6.03, 9.06, 11.97], [6.0, 4.14, 11.91], [3.22, 5.99, 12.26], [0.78, 7.36, 13.64], [1.32, 2.62, 13.52], [4.73, 7.62, 13.57], [5.39, 12.32, 13.76], [0.91, 8.65, 15.82], [1.0, 3.7, 15.75], [5.18, 8.63, 15.74], [5.24, 3.79, 15.9], [0.97, 9.81, 17.95], [0.97, 4.89, 17.89], [5.23, 4.96, 18.01], [5.23, 9.79, 17.93], [0.98, 1.25, 20.02], [0.97, 6.11, 19.99], [5.24, 6.16, 20.07], [5.24, 11.01, 20.05], [1.14, 5.88, 2.4], [1.1, 1.11, 2.41], [5.35, 12.12, 3.08], [5.33, 7.29, 3.09], [8.28, 13.33, 3.76], [8.27, 8.43, 3.78], [2.44, 3.53, 3.84], [2.46, 8.4, 3.84], [5.37, 4.73, 4.46], [5.37, 9.61, 4.47], [1.13, 1.23, 5.22], [1.14, 6.1, 5.23], [6.74, 7.29, 5.86], [6.73, 12.16, 5.86], [4.03, 7.25, 5.92], [4.02, 2.38, 5.92], [1.16, 8.45, 6.54], [1.15, 3.57, 6.54], [5.39, 4.93, 7.3], [5.4, 9.77, 7.31], [8.34, 11.03, 7.88], [8.35, 6.15, 7.88], [2.51, 10.94, 8.04], [2.51, 6.08, 8.02], [5.41, 7.26, 8.69], [5.41, 12.12, 8.62], [1.15, 8.7, 9.36], [1.15, 3.73, 9.38], [6.89, 9.89, 9.85], [6.81, 5.01, 9.79], [4.01, 9.7, 10.09], [4.0, 4.83, 10.08], [1.01, 6.28, 11.07], [1.22, 1.41, 11.14], [5.48, 11.48, 11.47], [5.55, 6.64, 11.5], [-0.03, 8.83, 11.84], [0.04, 3.9, 11.88], [2.79, 8.44, 12.23], [3.36, 3.36, 12.37], [7.25, 10.26, 13.86], [1.49, 10.0, 13.84], [4.8, 5.16, 13.9], [1.69, 5.05, 13.85], [4.33, 10.05, 13.81], [7.32, 14.02, 14.38], [3.2, 2.54, 15.15], [2.94, 7.38, 15.16], [0.22, 1.36, 15.98], [0.24, 6.24, 15.93], [5.94, 11.15, 15.98], [5.96, 6.26, 16.05], [3.07, 9.9, 16.5], [3.11, 5.05, 16.51], [7.34, 13.43, 17.3], [7.33, 8.57, 16.95], [1.73, 7.38, 17.94], [1.77, 2.5, 17.94], [4.41, 7.42, 17.99], [4.45, 12.28, 17.99], [7.35, 6.32, 18.6], [7.35, 11.03, 18.57], [3.11, 9.74, 19.34], [3.1, 4.86, 19.36], [0.19, 3.63, 19.99], [0.2, 8.51, 20.01], [6.02, 3.69, 20.05], [6.01, 8.57, 20.06], [3.11, 7.4, 20.68], [3.12, 2.51, 20.69], [7.37, 5.92, 21.38], [7.38, 10.93, 21.4], [1.72, 4.75, 21.9], [1.76, 9.66, 21.92], [4.53, 4.93, 22.08], [7.26, 7.32, 13.92]]}, "notes_on_the_results": {"doubts": ["For Ta in place of Al, with one Al vacancy, at the boundary: its lowest form has an atom on another element's site, and might come apart. Such forms weren't sought systematically, so other cells may have one that was missed. In r²SCAN, at the relaxations' settings, it lies 0.46 eV under the lowest relaxed form with none, from which its barriers would be that much lower.", "For Ta in place of Al, with one Al vacancy, at the boundary: its route along [1-10] passes a form with an atom on another element's site, and such routes weren't sought systematically."]}, "run_times": ["search for forms and paths on the learned potential PET-MAD (137 atoms): 5,440 s on 16 vCPUs (Intel Xeon).", "r²SCAN relaxations of forms, paths and saddles in the DFT code, 25 runs (137 atoms): 16 to 217 s each on one H100.", "force constants on the learned potential PET-MAD, from which DFT's optimiser starts, 23 runs (137 atoms): 48 to 201 s each on 8 vCPUs (AMD EPYC, Intel Xeon).", "search for forms and paths on the learned potential PET-MAD, 15 runs (95 to 137 atoms): 3 to 2,474 s each on 8 vCPUs (AMD EPYC, Intel Xeon).", "r²SCAN single point, with a search for lower electronic states, in the DFT code, 16 runs (95 to 137 atoms): 20 to 38 s each on one H100.", "PBEsol stresses of the perfect crystal, for its lattice, in the DFT code (6 atoms): 51 s on 16 vCPUs (AMD EPYC).", "PBEsol single point, with a search for lower electronic states, in the DFT code, 8 runs (95 to 137 atoms): 15 to 23 s each on one H100.", "RPBE stresses of the perfect crystal, for its lattice, in the DFT code (6 atoms): 49 s on 16 vCPUs (AMD EPYC).", "RPBE single point, with a search for lower electronic states, in the DFT code, 9 runs (95 to 138 atoms): 15 to 21 s each on one H100.", "r²SCAN single point, with a search for lower electronic states, in the DFT code (138 atoms): 25 s on one H200.", "PBEsol single point, with a search for lower electronic states, in the DFT code (138 atoms): 15 s on one H200.", "r²SCAN relaxations of forms, paths and saddles in the DFT code, 6 runs (95 atoms): 329 to 1,382 s each on 8 vCPUs (AMD EPYC 9755).", "r²SCAN single point, with a search for lower electronic states, in the DFT code (96 atoms): 247 s on 8 vCPUs (AMD EPYC).", "PBEsol single point, with a search for lower electronic states, in the DFT code (96 atoms): 120 s on 8 vCPUs (AMD EPYC).", "RPBE single point, with a search for lower electronic states, in the DFT code (96 atoms): 129 s on 8 vCPUs (AMD EPYC)."]}